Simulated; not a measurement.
{"formula": "La2TiPt3Ge4", "space_group": "P-4m2", "property": "orbital make-up of the electronic states", "method": {"name": "r²SCAN, with Löwdin's projections of the states", "program": "our DFT code", "known_error": "In our tests on 61 crystals, our DFT code and VASP agreed within 0.05 eV on a centre and 1 point on a share nine times in ten, but another choice of orbitals often changes a share by 10 to 60% of itself, and typically moves a centre by 0.1 eV, or by 0.3 for an early metal's d and 0.7 for a metal's p."}, "notes": ["Our DFT code projects the states on free atoms' orbitals, made orthogonal by Löwdin's method, and our own script averages over energy, so counts and shares are approximate.", "A shell's centre is the mean energy of the middle 80% of its filled states, over all its element's atoms, and its marks are the means around their 10% and 90% points. Its count includes its share of the bonds, so a formally empty shell has one too.", "Energies are from the Fermi level, and states are counted down to −12 eV, or −17 for La 5d, Ti 3d, Ge 4s and Ge 4p. A shell may have gaps between its marks, so its centre is a mean and needn't be a level. Weight in a distant band can pull a mark far out, and the centre too.", "Densities of states are of both spins, and are converged to about 5%, except beside narrow peaks and in dips. Those at the Fermi level are averaged over about 0.1 eV, so beside a steep edge they take in its tail.", "The rest of the states lies in shells that aren't named, such as most elements' outer s, or in no orbital, as between the atoms. Most metals' empty p shells aren't projected on, so their neighbours' counts and shares take in part of that weight.", "The d shell of La is wide enough to take in part of the neighbours' states, so its weight in the filled states and at the Fermi level can be too high.", "The f shell of La is empty in the free atom, so its count is mixed in from other states, and its weight in the filled states and at the Fermi level depends much on the projection.", "These states are calculated without spin–orbit coupling, which would split Pt 5d."], "values": {"filled_shells": {"La 5d": {"electrons_per_atom": 2.1, "centre_eV": -2.72, "lower_mark_eV": -7.9, "upper_mark_eV": -0.4}, "La 4f": {"electrons_per_atom": 0.2, "centre_eV": -1.77, "lower_mark_eV": -5.3, "upper_mark_eV": -0.2}, "Ti 3d": {"electrons_per_atom": 2.8, "centre_eV": -1.49, "lower_mark_eV": -5.0, "upper_mark_eV": -0.2}, "Pt 5d": {"electrons_per_atom": 8.9, "centre_eV": -3.83, "lower_mark_eV": -5.6, "upper_mark_eV": -1.9}, "Ge 4s": {"electrons_per_atom": 1.4, "centre_eV": -8.91, "lower_mark_eV": -10.9, "upper_mark_eV": -3.0}, "Ge 4p": {"electrons_per_atom": 2.9, "centre_eV": -3.31, "lower_mark_eV": -6.3, "upper_mark_eV": -0.7}}, "states_at_the_fermi_level_per_eV_per_atom": 0.43, "mean_states_per_eV_per_atom_in_ranges_from_the_fermi_level": {"−1.5 to 0 eV": 0.6, "−0.3 to 0 eV": 0.54, "0 to 0.3 eV": 0.27, "0 to 1.5 eV": 0.53}, "shares_at_the_fermi_level_percent": {"Ti 3d": 29, "Ge 4p": 22, "La 5d": 20, "Pt 5d": 16, "La 4f": 3, "Ge 4s": 3, "the rest": 6}, "states_at_the_fermi_level_per_eV_per_atom_of_its_element": {"La 5d": 0.44, "La 4f": 0.073, "Ti 3d": 1.27, "Pt 5d": 0.23, "Ge 4s": 0.031, "Ge 4p": 0.24}}, "structure": {"cell": {"a": 4.301, "c": 10.653}, "sites": [["La", "2g", 0, 0.5, 0.2596], ["Ti", "1a", 0, 0, 0], ["Pt", "1b", 0.5, 0.5, 0], ["Pt", "2g", 0, 0.5, 0.622], ["Ge", "1c", 0.5, 0.5, 0.5], ["Ge", "1d", 0, 0, 0.5], ["Ge", "2g", 0, 0.5, 0.8615]], "relaxed_in": "r²SCAN", "starting_structure": "a calculated one from the Alexandria database"}, "ground_state": {"method": "r²SCAN", "program": "our DFT code", "energy_above_hull_meV_per_atom": 46, "magnetic_order": "none"}, "notes_on_the_results": {"notes": ["Within 1.5 eV of the Fermi level the density of states, per eV and atom and averaged over about 0.1 eV, is highest (1.00) at the lower end of that range. Within 1.5 eV of the Fermi level it is lowest (0.22) at +0.25 eV."]}, "run_times": {"this_property": ["Our DFT code, r²SCAN single point with density of states (10 atoms, 256 k-points, 1,575-point k-mesh for the density of states): 29 s on 16 vCPUs (AMD EPYC)."]}}